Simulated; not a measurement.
{"formula": "K4IrO5", "space_group": "I4", "property": "a calculation that gave no result", "of": {"calculation": "magnetocrystalline anisotropy", "settings": {"functional": "r2SCAN", "self-consistent": false}}, "method": {"name": "magnetocrystalline anisotropy, for the crystal as relaxed in r²SCAN", "program": "dft"}, "notes": ["The remaining notes are on the crystal's structure and ground state.", "With spin–orbit coupling a gap in r²SCAN is usually too narrow, so it needn't be nearer the real one than the gap without.", "The magnetic orders were compared without spin–orbit coupling, which is strong on Ir, and can change which is lowest.", "r²SCAN can choose the wrong magnetic order, or give one to a crystal that really has none."], "caution": "The crystal's structure or ground state is in some doubt; see the notes after the results.", "structure": {"cell": {"a": 8.039, "c": 5.383}, "sites": [["K", "8c", 0.098, 0.2991, 0], ["Ir", "2a", 0, 0, 0.456], ["O", "2a", 0, 0, 0.1128], ["O", "8c", 0.0735, 0.225, 0.506]], "relaxed_in": "r²SCAN", "starting_structure": "a calculated one from the Alexandria database"}, "ground_state": {"method": "r²SCAN", "program": "dft", "energy_above_hull_meV_per_atom": 22, "magnetic_order": "antiferromagnetic"}, "notes_on_the_results": {"notes": ["The anisotropy is not settled, since the spins' response to spin–orbit coupling could not be solved in second variation. Self-consistent runs, which don't need that response, weren't made.", "The remaining notes are on the crystal's structure and ground state.", "Without a U, the gap in r²SCAN of a compound with moments on an open d shell can be several times too narrow."]}, "run_times": {"this_calculation": ["r²SCAN single point with force-theorem magnetic anisotropy, stopped by an error (20 atoms, 45 k-points, spin-polarised): 79 s on 16 vCPUs (Intel Xeon).", "r²SCAN single point (20 atoms, 45 k-points, spin-polarised): 52 s on 4 vCPUs (Intel Xeon).", "pymatgen, Ewald sums of magnetic dipoles: 1 s on 4 vCPUs (AMD EPYC).", "Together these used 25 vCPU-minutes."]}}